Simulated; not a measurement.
{"formula": "Ba5(PO4)3F", "space_group": "P6_3/m", "property": "band gap", "method": {"name": "HSE06, without phonons or spin–orbit coupling, but for the values that name the coupling", "program": "dft"}, "structure": {"cell": {"a": 10.186, "c": 7.757}, "sites": [["Ba", "4f", "1/3", "2/3", 0.0001], ["Ba", "6h", 0.2597, 0.0193, 0.25], ["P", "6h", 0.0339, 0.6317, 0.25], ["O", "6h", 0.1194, 0.5417, 0.25], ["O", "6h", 0.4797, 0.3406, 0.25], ["O", "12i", 0.0812, 0.7339, 0.0881], ["F", "2a", 0, 0, 0.25]], "relaxed_in": "r²SCAN", "starting_structure": "a calculated one from the Materials Project"}, "values": {"band_gap_eV": 6.92, "gap_type": "indirect", "valence_top_at": "M", "conduction_bottom_at": "Γ", "least_direct_gap_eV": 6.95, "least_direct_gap_at": "Γ", "band_gap_with_spin_orbit_eV": 6.92}, "ground_state": {"method": "r²SCAN", "program": "dft", "energy_above_hull_meV_per_atom": 0, "band_gap_eV": 5.87, "magnetic_order": "none"}, "notes_on_the_results": {"notes": ["Spin–orbit coupling doesn't change the gap in r²SCAN on this structure, and so is taken not to change HSE06's.", "The remaining notes are on the crystal's structure and ground state.", "The crystal's relaxation began in space group P6_3 with 42 atoms in the primitive cell, and ended within 0.03 Å of the higher symmetry of space group P6_3/m."], "on_the_method": {"known_error": "In our tests on 19 crystals other than halides to which it gave over 6 eV, HSE06 missed the measured gap, mostly an edge of absorption, by 0.65 eV on average, and was usually too narrow."}}, "run_times": {"this_property": ["HSE06 single point with band energies (42 atoms, 12 k-points, bands at 4 k-points): 90 s on 16 vCPUs (AMD EPYC).", "r²SCAN+SOC single point with band energies (42 atoms, 3×3×3 k-mesh, with a search for the band edges over many further k-points): 53 s on 16 vCPUs (AMD EPYC).", "Together these used 38 vCPU-minutes.", "Of these, the runs added for a study of the band edges with spin–orbit coupling (methods run: r²SCAN+SOC) used 14 vCPU-minutes.", "A calculation may also rest on runs that weren't added for it."]}}